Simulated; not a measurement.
{"formula": "Sr2AlPaO6", "space_group": "P2_1/c", "property": "refractive index and optical absorption", "method": {"name": "r²SCAN by independent particles, moved to HSE06's gap, without excitons, local fields, phonons or spin–orbit coupling", "program": "dft", "known_error": "In our tests on 54 crystals with direct gaps over 1.2 eV, it missed the refractive index measured below the gap by 3% on average, while Abbe numbers were about a quarter too high, and absorption near the edge was often only half the measured."}, "notes": ["If p, d or f levels of Pa form a band edge, spin–orbit coupling mixes them, which can brighten a weak or forbidden transition, though not one that parity forbids. r²SCAN misplaces the f levels of Pa, so the transitions from or to them are unreliable.", "The onsets share the error of HSE06's gap. In our three tests on gaps that end in an empty f level, HSE06 without spin–orbit coupling lay 0 to 1.1 eV above the measured optical gap.", "Coordinates of k are in the reciprocal axes of the conventional cell.", "The remaining notes are on the crystal's structure and ground state.", "Few compounds of Pa have been made, so a missing competing phase is likelier than usual.", "Where empty 5f levels set the gap, that in r²SCAN can be far narrower than a hybrid functional's, and we haven't tested it against measurement.", "With spin–orbit coupling a gap in r²SCAN is usually too narrow, so it needn't be nearer the real one than the gap without."], "caution": "Some of these results are doubtful; see the notes after them.", "values": {"refractive_index_at_long_wavelengths": 1.91, "electronic_permittivity": 3.64, "refractive_index_at_589_nm": 1.94, "refractive_index_at_589_nm_by_polarisation": {"along b": 1.93, "at 16° from c": 1.93, "at 19° from a": 1.94}, "birefringence_at_long_wavelengths": 0.012, "birefringence_at_589_nm": 0.013, "abbe_number": 48, "onset_of_direct_absorption_at_1_per_μm_eV": 5.43, "onset_above_band_gap_eV": 0.06, "onset_of_direct_absorption_at_10_per_μm_eV": 6.15, "direct_absorption_at_589_nm_per_μm": 0, "efficiency_of_an_ideal_solar_cell_0.5_μm_thick_by_direct_absorption_percent": 0.0}, "structure": {"cell": {"a": 5.744, "b": 5.723, "c": 9.897, "beta": 125.16}, "sites": [["Sr", "4e", 0.2433, 0.0172, 0.7483], ["Al", "2a", 0, 0, 0], ["Pa", "2d", 0.5, 0, 0.5], ["O", "4e", 0.181, 0.2406, 0.4689], ["O", "4e", 0.2256, 0.7141, 0.4686], ["O", "4e", 0.2949, 0.0078, 0.2356]], "relaxed_in": "r²SCAN", "starting_structure": "a calculated one from the Alexandria database"}, "ground_state": {"method": "r²SCAN", "program": "dft", "energy_above_hull_meV_per_atom": 39, "magnetic_order": "none"}, "notes_on_the_results": {"notes": ["Every transition is moved up by 1.58 eV, which makes the least direct gap 5.39 eV, as in HSE06. The band gap in HSE06 is 5.37 eV, and without phonons nothing is absorbed between the two.", "The transition across r²SCAN's least direct gap, at the zone-boundary point k = (0.5, 0, 0), is forbidden or nearly so: its Kane energy 2|p|²/m is under 0.01 eV. No transition at that point up to 3.0 eV higher has a mean Kane energy of 1 eV.", "The polarisations' onsets lie close together: their spread, from where one reaches 1 per μm to where all do, is 0.01 eV.", "Up to 12 eV, the mean ε₂, smoothed by 0.1 eV, has peaks of 2.2 at 6.3 eV, 2.2 at 7.2 eV and 5.9 at 10.4 eV.", "Spin–orbit coupling, which is left out, narrows the least direct gap by 0.24 eV, and may move the onsets by as much."]}, "run_times": {"this_property": ["HSE06 single point with band energies (20 atoms, 24 k-points, bands at 8 k-points): 2.3 min on 16 vCPUs (Intel Xeon).", "r²SCAN single point with independent-particle optics (20 atoms, 72 k-points, 36-point k-mesh for the optics, 175 bands, k·p interpolation between the k-points): 1.7 min on 4 vCPUs (Intel Xeon).", "r²SCAN single point with independent-particle optics (20 atoms, 72 k-points, 1 k-point for the optics, 79 empty bands): 48 s on 4 vCPUs (Intel Xeon).", "Together these used 46 vCPU-minutes."]}}